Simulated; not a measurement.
{"formula": "Pt7Cu", "space_group": "Fm-3m", "property": "core-level shift in X-ray photoemission", "of": {"line": "Cu 2p", "reference": "copper, in space group 225"}, "method": {"name": "r²SCAN without spin–orbit coupling, with a core electron lifted to the Fermi level on one atom in a supercell of 32 atoms, and the valence electrons relaxed (ΔSCF). Our own script subtracts the reference crystal's result", "program": "VASP 6.6.1", "known_error": "In our tests on 43 lines of metals it missed the measured shifts by 0.3 eV on average, and Pd's and Pt's in intermetallics were about 0.6 too high."}, "notes": ["A positive shift is a higher binding energy than the reference's. The initial-state part is from the level's depth in the ground state, and the screening part is positive where the hole is screened less well than in the reference. Satellites, vibrations and surfaces are left out.", "The level's depth is from the crystal's own cell, and the screening part from two runs of the supercell with the same settings, with the hole and without. There the hole's atom is a species of its own, and the others may have softer PAW files.", "The reference was calculated at its measured structure."], "values": {"binding_energy_from_the_fermi_level_eV": 931.73, "binding_energy_shift_eV": -0.97, "initial_state_part_eV": -1.25, "screening_part_eV": 0.27, "counted_from": "the Fermi level", "reference_counted_from": "the Fermi level"}, "structure": {"cell": {"a": 7.806}, "sites": [["Pt", "4a", 0, 0, 0], ["Pt", "24d", 0, 0.25, 0.25], ["Cu", "4b", 0.5, 0.5, 0.5]], "relaxed_in": "r²SCAN", "starting_structure": "a measured one from the Crystallography Open Database"}, "ground_state": {"method": "r²SCAN", "program": "our DFT code", "energy_above_hull_meV_per_atom": 0, "magnetic_order": "none"}, "run_times": {"this_property": ["VASP, r²SCAN ground state with its core levels, 2 runs: 18 s (1 atom, 26×26×26 k-mesh) and 59 s (8 atoms, 9×9×9 k-mesh) on 16 vCPUs.", "VASP, r²SCAN ΔSCF core-level binding energy from a ground state and a core-hole run, 2 runs: 2.4 min (32 atoms, 54 k-points) and 3.9 min (27 atoms, 4×4×4 k-mesh) on 16 vCPUs (AMD EPYC).", "Together these used 2.0 vCPU-hours.", "Its runs, timed or not, include those on its reference."]}}